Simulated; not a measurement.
{"formula": "CaNi2Sb", "space_group": "R-3m", "property": "Mössbauer parameters", "of": {"nucleus": "121Sb"}, "method": {"name": "r²SCAN", "program": "dft", "known_error": "In our tests its isomer shifts missed 16 measured ones by 0.5 mm/s on average, and its quadrupole couplings missed 83 measured ones of various elements, three of them Sb's, by 10% in the median."}, "notes": ["The parameters are for atoms at rest. Velocities are for the γ ray of 37.13 keV. The coupling is eQVzz, for the ground level's tabulated quadrupole moment Q of −543 mb (Stone, IAEA, INDC(NDS)-0833, 2021).", "The isomer shift is against InSb, from the density at the nucleus by a straight line that is fitted to the measured shifts of 16 sites. In our tests that line put InSb itself at +0.47 mm/s, and not at zero. How well it ranks similar crystals hasn't been tested.", "Spin–orbit coupling is left out, which can move the gradients at and beside Sb. In our tests it moved some heavy elements' by next to nothing, and Bi's in Bi₂Se₃ by over half."], "structure": {"cell": {"a": 4.288, "c": 14.661}, "sites": [["Ca", "3a", 0, 0, 0], ["Ni", "6c", 0, 0, 0.1915], ["Sb", "3b", 0, 0, 0.5]], "relaxed_in": "r²SCAN", "starting_structure": "a calculated one from the Alexandria database"}, "values": {"sites": {"Sb": {"isomer_shift_mm_per_s": 3.08, "quadrupole_coupling_mm_per_s": -5.71, "Vzz_1e21_V_per_m2": 13.0, "asymmetry": 0, "Vzz_axis": "along c"}}}, "ground_state": {"method": "r²SCAN", "program": "dft", "energy_above_hull_meV_per_atom": 137, "magnetic_order": "none"}, "notes_on_the_results": {"notes": ["By Löwdin's projections, Sb's valence shell holds 1.53 s and 3.97 p electrons, of which the p orbital along the axis of Vzz holds 1.37 electrons, and the two across it 1.30 each on average. These counts move charge from anions to cations, so they compare only between sites with like neighbours, and to about 0.03 electron. In our tests an imbalance of under 0.2 electron followed the gradient poorly. In a few test crystals an s electron was worth about −19 mm/s of shift, and a p electron +1."]}, "run_times": {"this_property": ["r²SCAN single point with electric field gradients (4 atoms, 16,000 k-points): 41 s on 16 vCPUs (Intel Xeon).", "r²SCAN single point with electric field gradients (4 atoms, 5,600 k-points): 49 s on 4 vCPUs (Intel Xeon).", "r²SCAN single point (4 atoms, 3,125 k-points): 50 s on 4 vCPUs (Intel Xeon).", "Together these used 18 vCPU-minutes."]}}